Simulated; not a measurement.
{"formula": "WMoFeB2", "space_group": "Imm2", "property": "plasma frequency and Fermi velocity", "method": {"name": "r²SCAN", "program": "The DFT code and BoltzTraP2 26.3.1", "known_error": "In our tests on 28 metals, its plasma frequencies missed the measured ones by 13% in the median and were mostly too high, most of all in the magnets Fe and FeSn, at 1.7 and 2.6 times the measured."}, "notes": ["BoltzTraP2 interpolated the bands from 1566 irreducible k-points. The sums over the Fermi surface are at 300 K, without spin–orbit coupling, averaged over magnetic domains. The plasma frequency is Drude's, unscreened. All electrons are taken to have one mean free path λ, which isn't calculated. Correlations that make electrons heavier are left out.", "These are the figures of the magnetic order that is given, and can change much with that order.", "The remaining notes are on the crystal's structure and ground state.", "r²SCAN puts the magnetic metals Cr, Fe and Co too low in energy beside many of their compounds, so one that has been made can seem unstable, most of all where that element is among its competing phases.", "r²SCAN can give a metal moments that are too large, or that the real one lacks, and can choose the wrong order."], "caution": "The crystal's structure or ground state is in some doubt; see the notes after the results.", "structure": {"cell": {"a": 3.12, "b": 4.643, "c": 7.141}, "sites": [["W", "2a", 0, 0, 0], ["Mo", "2a", 0, 0, 0.4066], ["Fe", "2b", 0, 0.5, 0.204], ["B", "4d", 0, 0.3035, 0.7036]], "relaxed_in": "r²SCAN", "starting_structure": "a calculated one from the Open Quantum Materials Database"}, "values": {"plasma_frequency_eV": 3.24, "rms_fermi_velocity_1e5_m_per_s": 3.34, "resistivity_times_mean_free_path_1e-16_ohm_m2": 16.8, "lowest_plasma_frequency_eV": 2.94, "highest_plasma_frequency_eV": 3.48, "resistivity_times_mean_free_path_along_best_axis_1e-16_ohm_m2": 14.7, "resistivity_times_mean_free_path_along_worst_axis_1e-16_ohm_m2": 19.8}, "ground_state": {"method": "r²SCAN", "program": "dft", "energy_above_hull_meV_per_atom": 26, "magnetic_order": "antiferromagnetic"}, "notes_on_the_results": {"notes": ["The plasma frequency is 3.48 eV along b, 3.26 along c and 2.94 along a, with a root mean square of 3.24. On their own k-mesh, these sums have 0.37 states per eV and atom at the Fermi level.", "The resistivity times λ is 14.7 × 10⁻¹⁶ Ω m² along b, 16.5 along c and 19.8 along a, with a harmonic mean of 16.8.", "The remaining notes are on the crystal's structure and ground state.", "In its magnetic order, a distortion strains the crystal by up to 0.3% and shifts atoms by up to 0.01 Å, which is averaged out in the structure that is given."]}, "run_times": {"this_property": ["r²SCAN single point with band energies, 6 runs (10 atoms, 1,024 k-points, spin-polarised): from 49 s (bands at 320 k-points) to 76 s (bands at 783 k-points) on 16 vCPUs (AMD EPYC), summing to 6.3 min.", "BoltzTraP2, band interpolation and Boltzmann transport, 3 runs (10 atoms, 10 bands): from 4 s (216 irreducible k-points) to 11 s (1,566 irreducible k-points) on 4 vCPUs (AMD EPYC), summing to 20 s.", "Together these used 1.7 vCPU-hours."]}}